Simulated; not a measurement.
{"formula": "Ba3Ca3Mo2N8", "space_group": "P2_12_12_1", "property": "effective masses", "method": {"name": "r²SCAN without spin–orbit coupling or phonons, as the bare bands' conductivity masses, averaged over each edge's carriers at 300 K", "program": "The DFT code and BoltzTraP2 26.3.1", "known_error": "We have no test on bands as narrow as its holes', whose masses depend strongly on the functional, and whose real carriers often hop as small polarons, while in our tests the electrons' masses of 12 semiconductors were 8% off HSE06's."}, "notes": ["A carrier's mass is the harmonic mean over directions.", "The distance to the next band is the least at one k-point, among the states within 0.1 eV of the edge.", "The remaining notes are on the crystal's structure and ground state.", "The gap in r²SCAN is typically 20 to 30% too narrow, by our tests."], "values": {"electron_mass_mₑ": 1.5, "electron_masses_by_direction_mₑ": {"along a": 0.77, "along b": 1.7, "along c": 6.3}, "electron_density_of_states_mass_mₑ": 2.6, "effective_density_of_conduction_states_at_300_K_per_cm3": 1.1e+20, "conduction_bottom_at": "Γ", "distance_to_the_next_conduction_band_eV": 0.0, "hole_mass_mₑ": 7.4, "hole_masses_by_direction_mₑ": {"along a": 4.9, "along c": 7.7, "along b": 14}, "hole_density_of_states_mass_mₑ": 8.8, "effective_density_of_valence_states_at_300_K_per_cm3": 6.6e+20, "valence_top_at": "Γ", "distance_to_the_next_valence_band_eV": 0.0}, "structure": {"cell": {"a": 9.628, "b": 10.256, "c": 11.806}, "sites": [["Ba", "4a", 0.0648, 0.0081, 0.3661], ["Ba", "4a", 0.0709, 0.5168, 0.6285], ["Ba", "4a", 0.1154, 0.7207, 0.8959], ["Ca", "4a", 0.1417, 0.2068, 0.116], ["Ca", "4a", 0.2227, 0.1322, 0.6505], ["Ca", "4a", 0.211, 0.6282, 0.3566], ["Mo", "4a", 0.0486, 0.3453, 0.3601], ["Mo", "4a", 0.0377, 0.8472, 0.6276], ["N", "4a", 0.0546, 0.9834, 0.0809], ["N", "4a", 0.0754, 0.468, 0.9425], ["N", "4a", 0.0792, 0.242, 0.7858], ["N", "4a", 0.0706, 0.739, 0.2226], ["N", "4a", 0.1301, 0.2474, 0.4764], ["N", "4a", 0.1332, 0.7487, 0.5204], ["N", "4a", 0.1837, 0.4058, 0.2605], ["N", "4a", 0.1724, 0.9195, 0.7239]], "relaxed_in": "r²SCAN", "starting_structure": "a calculated one from the Materials Project"}, "ground_state": {"method": "r²SCAN", "program": "dft", "energy_above_hull_meV_per_atom": 15, "magnetic_order": "none"}, "run_times": {"this_property": ["r²SCAN single point with band energies, 7 runs (64 atoms, 8 k-points): from 19 s (bands at 1 k-point) to 14 min (bands at 320 k-points) on 16 vCPUs (Intel Xeon), summing to 45 min.", "BoltzTraP2, band interpolation and Boltzmann transport (64 atoms, 22 bands, 342 irreducible k-points): 10 s on 4 vCPUs (AMD EPYC).", "Together these used 12 vCPU-hours."]}}